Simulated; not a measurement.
{"formula": "SrVO3", "space_group": "I4/mcm", "property": "refractive index and optical absorption", "method": {"name": "r²SCAN+U by independent particles, moved to HSE06's gap, without excitons, local fields, phonons or spin–orbit coupling", "program": "dft"}, "notes": ["HSE06 can hold up moments and open a false gap in a compound that is really a metal, as many with one d electron or a mixed valence are.", "The remaining notes are on the crystal's structure and ground state.", "r²SCAN+U can choose the wrong magnetic order, or give one to a crystal that really has none.", "A U can give moments to a compound with one d electron that really has none, as it does the metal SrVO₃, and VO₂, whose ions really pair.", "With a U, an order of the d orbitals can distort a crystal far more than it really does."], "caution": "Some of these results are doubtful; see the notes after them.", "structure": {"cell": {"a": 5.403, "c": 7.871}, "sites": [["Sr", "4a", 0, 0, 0.25], ["V", "4d", 0, 0.5, 0], ["O", "4b", 0, 0.5, 0.25], ["O", "8h", 0.2416, 0.7416, 0]], "relaxed_in": "r²SCAN+U (U = 1 eV on V)", "starting_structure": "a calculated one from the Open Quantum Materials Database"}, "values": {"refractive_index_at_589_nm": null, "onset_of_direct_absorption_at_1_per_μm_eV": null}, "ground_state": {"method": "r²SCAN+U", "program": "dft", "energy_above_hull_meV_per_atom": 0, "magnetic_order": "antiferromagnetic"}, "notes_on_the_results": {"notes": ["The unshifted direct gap is under 0.15 eV. The dipoles grow as one over that gap, and a shift doesn't shrink them, so the absorption near the edge can be far too high. So none of the figures in these notes is given as a value.", "Optical spectrum by independent particles, in the DFT code with r²SCAN+U, without excitons, local fields, phonons or spin–orbit coupling. Every transition is moved up by 1.34 eV, which makes the least direct gap 1.48 eV, as in HSE06. That is also its band gap.", "The transition across r²SCAN+U's least direct gap is forbidden or nearly so: its Kane energy 2|p|²/m is under 0.01 eV. The first one at that point whose mean Kane energy is 1 eV or more lies 1.87 eV higher.", "Averaged over polarisations, absorption reaches 1 per μm (10⁴ cm⁻¹) at 2.66 eV, which is 1.19 eV above the band gap of 1.47 eV, and 10 per μm at 2.69 eV. At 589 nm (2.10 eV) it is 0.07 per μm. Direct absorption that is under 1 per μm, but can still matter in a thick piece, begins at the least direct gap of 1.48 eV.", "The polarisations' onsets lie close together: their spread, from where one reaches 1 per μm to where all do, is 0.07 eV.", "Up to 8 eV, the mean ε₂ has peaks of 9.9 at 2.8 eV, 5.3 at 3.6 eV, 6.9 at 4.9 eV and 6.4 at 5.8 eV.", "With the ions held, the mean permittivity is 6.14 in the static limit, for a long-wave index of 2.48 and a birefringence of 0.173. At 589 nm the mean refractive index is 2.79 (2.90 across c and 2.55 along c), with a birefringence of 0.349. That photon's energy lies above the direct gap, so the index there is the real part of a complex one, and can change fast with the wavelength. The mean index rises by 0.6189 from 656 to 486 nm, for an Abbe number of 2.9, which doesn't count, since the crystal absorbs at or near those wavelengths.", "Sunlight (AM1.5G) offers 30.0 mA/cm² above the band gap of 1.47 eV, of which a film 500 nm thick on a mirror, with no reflection at its front, absorbs 6.5. With only the radiative loss of a perfect absorber with that gap, the film's efficiency would be 6.8%.", "The shift exceeds the gap that it corrects, so the strength of the absorption near the edge is uncertain. In a magnet one shift for all transitions is crude, and those within an ion's own shell, which colour many such crystals, are missing.", "The remaining notes are on the crystal's structure and ground state.", "The crystal's relaxation began in space group C2/m with 10 atoms in the primitive cell, and ended within 0.03 Å of the higher symmetry of space group I4/mcm."], "on_the_method": {"known_error": "Our tests don't cover a spectrum that fails its checks."}}, "run_times": {"this_property": ["HSE06 single point with band energies (20 atoms, 32 k-points, bands at 2 k-points, spin-polarised): 58 s on 16 vCPUs (AMD EPYC).", "r²SCAN+U single point with independent-particle optics, 2 runs (20 atoms, 450 k-points, spin-polarised): 3.3 min (1 k-point for the optics, 63 empty bands) and 85 min (94 empty bands) on 16 vCPUs (AMD EPYC).", "Together these used 24 vCPU-hours."]}}